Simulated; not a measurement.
{"material": "amorphous Ge₁₉Te₇₂S₉", "nominal_atomic_percent": {"Ge": 19.0, "S": 9.0, "Te": 72.0}, "how_its_cells_were_made": "A learned potential (a NEP) cooled 6 melts of about 100 atoms (starting temperature 1200 K) at 0.7 K/ps, under 0.3 GPa, and another, PET-MAD, annealed them. VASP, in r²SCAN+rVV10 without spin, then relaxed each glass's atoms and volume at 0 K. The melts were cooled under a load, which was chosen to bring six trial glasses near their measured densities. So fast a quench leaves more disorder than a real glass has, and the composition may really crystallise or unmix.", "cell": "Number 4 of 6. One cell's values scatter about the glass's.", "atoms_in_the_cell": {"Ge": 19, "S": 9, "Te": 72}, "structure": {"method": "A learned potential's quench, last relaxed in r²SCAN+rVV10 by our DFT code.", "cubic_cell_side_angstrom": 15.228, "positions_angstrom": {"Ge": [[3.71, 10.68, 13.9], [8.56, 7.71, 11.41], [0.13, 9.09, 6.43], [13.73, 6.86, 9.28], [0.42, 8.36, 14.24], [13.06, 9.8, 1.38], [6.15, 9.81, 10.1], [8.23, 14.26, 0.57], [7.86, 6.19, 15.02], [7.02, 10.87, 12.19], [12.88, 11.35, 4.36], [14.26, 2.14, 13.81], [14.51, 14.49, 5.61], [6.9, 2.52, 14.11], [14.4, 5.27, 12.35], [0.34, 2.66, 5.29], [2.57, 0.02, 4.97], [4.68, 4.67, 1.24], [13.68, 5.76, 5.92]], "S": [[14.12, 4.83, 10.15], [7.72, 8.37, 9.4], [0.53, 3.73, 13.23], [12.38, 6.69, 7.51], [0.5, 7.09, 12.34], [0.71, 14.58, 3.88], [2.54, 2.26, 5.06], [14.4, 1.25, 6.6], [5.94, 10.25, 14.06]], "Te": [[7.22, 15.17, 7.86], [11.95, 5.22, 13.29], [8.65, 3.8, 10.4], [13.06, 1.22, 11.68], [5.25, 1.88, 7.92], [7.45, 12.0, 1.65], [12.6, 3.5, 0.16], [7.44, 10.44, 5.34], [4.64, 3.82, 13.95], [3.94, 8.48, 10.38], [9.83, 13.61, 13.83], [0.79, 7.8, 8.62], [12.16, 13.85, 4.74], [9.87, 7.69, 0.44], [9.82, 10.26, 6.75], [4.96, 13.38, 10.23], [5.86, 11.59, 8.21], [3.16, 13.02, 15.04], [3.18, 4.55, 9.5], [0.37, 12.87, 7.39], [10.86, 5.95, 2.54], [8.97, 5.73, 6.71], [14.82, 11.26, 2.62], [10.55, 2.24, 9.13], [9.21, 1.57, 6.82], [1.14, 14.05, 11.29], [0.58, 4.66, 6.9], [2.32, 10.52, 6.49], [14.65, 7.66, 4.36], [5.45, 6.07, 9.22], [2.68, 14.52, 7.47], [14.0, 7.39, 0.77], [7.8, 1.57, 11.85], [8.46, 12.87, 4.09], [4.31, 2.25, 10.54], [0.16, 1.14, 10.2], [13.06, 12.59, 11.06], [10.96, 0.99, 14.34], [4.41, 14.51, 3.25], [11.73, 13.58, 8.88], [9.36, 9.85, 12.64], [1.49, 2.53, 1.33], [11.02, 10.15, 2.99], [6.11, 6.78, 1.61], [13.32, 10.69, 6.9], [6.06, 0.28, 15.11], [7.35, 13.43, 11.8], [12.52, 8.58, 10.8], [9.68, 7.42, 4.66], [9.35, 12.2, 8.78], [5.03, 10.12, 2.76], [12.31, 15.12, 1.3], [6.77, 6.22, 12.58], [3.09, 12.11, 2.9], [15.19, 10.94, 13.99], [9.49, 0.21, 2.49], [3.13, 8.19, 3.48], [12.12, 4.04, 4.82], [10.54, 6.32, 10.51], [7.58, 3.77, 3.95], [8.72, 3.76, 0.26], [12.51, 10.95, 14.35], [6.37, 5.08, 6.11], [3.4, 14.79, 12.74], [14.6, 10.47, 10.04], [15.02, 0.08, 15.17], [3.75, 8.07, 6.16], [2.93, 8.4, 15.02], [2.75, 10.93, 11.47], [2.23, 5.21, 1.76], [14.42, 3.21, 3.01], [5.34, 2.73, 2.9]]}}, "density": {"method": "The volume that VASP's r²SCAN+rVV10 gave after the learned potential's quench.", "known_error": "It was about 4% under the measured density in 32 chalcogenide glasses and films.", "g_per_cm3": 5.1}, "thermal_conductivity": {"method": "Calculated by the harmonic theory of Allen and Feldman, in r²SCAN+rVV10 without spin, by our plane-wave PAW DFT code. That relaxed the cell's atoms again at its volume, to 0.003 eV/Å, and found its force constants by perturbation theory, at 300 eV and Γ. They were interpolated to 4×4×4 wavevectors. The long-ranged forces of the Born charges are left out in this cell, where the filled and empty levels at that k-point, which may be a defect's, lie within 0.5 eV, and the levels there are smeared by 0.05 eV. A mode's diffusivity sums its couplings to the others by the heat flux, and we gave that sum's delta function a Gaussian's standard deviation of 0.29 meV, which is four spacings of the lower half of the modes. The modes have Bose–Einstein statistics, and the structure is frozen at every temperature. Anharmonicity, the long free paths of sound waves, any electrons' heat and a film's interfaces are left out.", "known_error": "It usually reads low, and it failed its check on changes. For about 35 chalcogenide glasses and films at room temperature, it gave a median of about 0.75 of the measured value, and 0.6 to 1.15 for eight in ten. Most bulk selenides read about 0.7, as did Ge₂Sb₂Te₅, the best-measured film, while one laboratory's films and two Te-rich glasses mostly read high. It followed the changes among bulk Ge–Ga–Se glasses, but among like tellurides it did worse than assuming none. Other temperatures are unchecked, and many such glasses soften or crystallise below 600 K.", "at_300_k_w_per_m_k": 0.116, "along_x_y_and_z_at_300_k_w_per_m_k": [0.105, 0.127, 0.115], "by_temperature_w_per_m_k": {"100 K": 0.11, "150 K": 0.114, "200 K": 0.115, "250 K": 0.116, "300 K": 0.116, "400 K": 0.116, "500 K": 0.116, "600 K": 0.117}}, "run_times": ["r²SCAN+rVV10 relaxation, perturbation theory and Allen–Feldman sums in our DFT code (100 atoms): 2,820 s on 16 vCPUs (AMD EPYC)."]}